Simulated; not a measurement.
{"formula": "TiAsTe", "space_group": "Immm", "property": "pair of antisites", "of": {"defect": "As and Te on each other's sites", "charge": 0}, "method": {"name": "r²SCAN supercell, relaxed in a fixed cell", "program": "dft", "known_error": "It wasn't checked against measurement; in our tests larger cells changed it by up to 0.52 eV, and may change it by more where the two atoms aren't neighbours or leave their sites."}, "notes": ["Two nearby atoms of unlike elements, from among As, Te and Ti, were exchanged in a supercell of 54 atoms that repeats every 10.8 Å, and all atoms were relaxed in the fixed cell.", "The values leave out spin–orbit coupling."], "values": {"energy_to_exchange_two_nearby_atoms_eV": 0.97}, "structure": {"cell": {"a": 3.597, "b": 5.266, "c": 12.853}, "sites": [["Ti", "4i", 0, 0, 0.3823], ["As", "4g", 0, 0.2469, 0], ["Te", "4j", 0.5, 0, 0.2107]], "relaxed_in": "r²SCAN", "starting_structure": "a measured one from the Crystallography Open Database"}, "ground_state": {"method": "r²SCAN", "program": "dft", "energy_above_hull_meV_per_atom": 14, "magnetic_order": "none"}, "notes_on_the_results": {"notes": ["The cheapest pair that stays exchanged is As–Te (3.50 Å), whose exchange takes 0.97 eV.", "The mean distance to the atoms that were nearest to each site goes from 2.68 to 2.79 Å with Te on As's site (4 Ti and 2 As, which end at 2.66 to 2.84 Å) and from 2.87 to 2.82 Å with As on Te's site (4 Ti, which end at 2.73 to 2.92 Å).", "A learned potential (PET-OMat) gave DFT its first guesses, and found no other low minimum by pushing the atoms around this pair, leaving aside any in which it goes back. Also relaxed: As–Te (3.95 Å), 0.05 eV higher. Te–Ti (2.85 Å) doesn't count, since on relaxing one of the two atoms goes back to its own site. Further pairs were relaxed only with that potential, which puts As–Ti (2.70 Å) and Te–Ti (2.89 Å) higher, though it can misrank them."]}, "run_times": {"this_property": ["The learned potential PET-OMat, relaxations of a supercell with an antisite pair (54 atoms, 5 defect positions): 38 s on 16 vCPUs (AMD EPYC).", "r²SCAN relaxation in a fixed cell, 4 runs (54 atoms, 16 k-points): from 86 s (4 steps) to 2.7 min (15 steps) on 16 vCPUs (Intel Xeon), summing to 7.3 min.", "r²SCAN single point, 9 runs: from 45 s (6 atoms, 1,296 k-points) to 9.2 min (54 atoms, 144 k-points) on 16 vCPUs (Intel Xeon), summing to 27 min.", "r²SCAN single point (6 atoms, 144 k-points): 9 s on 4 vCPUs (Intel Xeon).", "Together these used 9.4 vCPU-hours.", "Its runs, timed or not, include those on the perfect crystal."]}}